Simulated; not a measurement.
{"formula": "CaTiSiO5", "space_group": "C2/c", "property": "point defect", "of": {"defect": "O vacancy", "site": ["O", "4e", 0, 0.0702, 0.25]}, "method": {"name": "HSE06 supercell at one k-point, with the atoms held where r²SCAN left them after a search in PBEsol, and corrected for its size", "program": "VASP 6.6.1, with our DFT code for the band gap and the permittivities, and pydefect 0.10.1 for the correction", "known_error": "Seven anion vacancies' levels were 0.5 eV from measured ones on average."}, "notes": ["In such a compound of Ti, HSE06's gap may be too wide as well as too narrow, and the levels' depths err with it.", "The remaining notes are on the crystal's structure and ground state.", "A measured crystal that otherwise matches it is reported with a distortion to a lower symmetry, which the calculated one lacks.", "In a wide-gap oxide of Ti, V, Nb, Ta, Mo or W, the gap in r²SCAN is typically 0 to 15% below the measured edge of absorption, by our tests."], "caution": "Some of these results are doubtful; see the notes after them.", "structure": {"cell": {"a": 6.574, "b": 8.697, "c": 7.038, "beta": 113.81}, "sites": [["Ca", "4e", 0, 0.3296, 0.25], ["Ti", "4a", 0, 0, 0], ["Si", "4e", 0, 0.681, 0.25], ["O", "4e", 0, 0.0702, 0.25], ["O", "8f", 0.1013, 0.2125, 0.6169], ["O", "8f", 0.1853, 0.4352, 0.9102]], "relaxed_in": "r²SCAN", "starting_structure": "a calculated one from the Materials Project"}, "values": {"host_band_gap_eV": 4.69, "stable_charges": null, "transition_levels": [{"charges": "+2/+1", "above_valence_band_eV": null, "below_conduction_band_eV": null}, {"charges": "+1/0", "above_valence_band_eV": null, "below_conduction_band_eV": null}]}, "ground_state": {"method": "r²SCAN", "program": "our DFT code", "energy_above_hull_meV_per_atom": 0, "magnetic_order": "none"}, "notes_on_the_results": {"notes": ["Charges from +2 to 0 were calculated, in a supercell of 80 atoms whose images lie 9.9 Å apart. There, at one mean-value k-point, away from Γ, VASP relaxed seven defect structures with PBEsol, and then, with r²SCAN, the best at each charge that the defect held. A relaxation stops, often at its first step in the second functional, once it is predicted to gain under 4 meV more in the first or 8 meV in the second, and that gain is counted. One that runs out of steps may have up to 50 meV left. The size correction (after Kumagai and Oba) uses a static permittivity of 13 to 191 by axis. Of three sites it is on the one that is lowest at a charge of +2, by 0.37 and 1.50 eV in PBEsol. Its other charges were started only there, and on another site its levels may differ.", "VASP then ran HSE06 on two of the defect's structures and on the perfect cell, with the atoms held. Those are the states that were stable in r²SCAN or might become so, and the hybrid hasn't tested any other charge. The valence-band top is the perfect cell's highest level, moved by r²SCAN's step from its k-point to the true top, and the gap of 4.7 eV is HSE06's by our DFT code.", "As the Fermi level rises through the gap, the defect's charge seems to go from +2 to +1, then 0. (+2/+1) isn't settled: at a charge of +1, the study in r²SCAN, with self-interaction taken out, traps its electron, and the hybrid binds it less than that study does, and by under 0.6 eV if at all, on a structure from that study. (+1/0) isn't settled: at a charge of +1, the study in r²SCAN, with self-interaction taken out, traps its electron, and the hybrid binds it less than that study does, and by under 0.6 eV if at all, on a structure from that study. It isn't known whether the defect can turn negative.", "Counting from the valence-band top, the study from r²SCAN's energies, in the same gap, has (+2/+1) at 3.82 eV; (+1/0) not settled. That study's energy at a charge of +1 isn't plain r²SCAN's, whose self-interaction tends to spread a carrier. The trapped electron's energy is taken from its orbital, as calculated in the same structure without that carrier.", "At a charge of +2, its 2 nearest Ti (at first 1.86 Å away) move about 0.2 Å outwards, and its nearest Ca (at first 2.26 Å away) moves about 0.05 Å outwards.", "At a charge of +2, HSE06 leaves a force of 0.8 eV/Å, net of any in the perfect cell, on an atom, so that state might gain up to some tenths of an eV by relaxing. With self-interaction taken out, the study in r²SCAN traps an electron 0.87 eV from the conduction-band bottom, at a charge of +1. Methods can differ by half an eV or more on such a carrier, even on one structure.", "These further numbers aren't settled. A state at a charge of +1 isn't counted, since a carrier is bound less than in r²SCAN with its self-interaction taken out. If it is counted, then by HSE06's own states, at +2 and +1, (+2/+1) lies 0.51 eV below the conduction-band bottom."]}, "run_times": {"this_property": ["Our DFT code, r²SCAN single point (16 atoms, 48 k-points): 8 s on 4 vCPUs (AMD EPYC).", "Our DFT code, HSE06 single point with band energies (16 atoms, 30 k-points, bands at 5 k-points): 61 s on 16 vCPUs (AMD EPYC).", "Our DFT code, r²SCAN single point with band energies (16 atoms, 120 k-points, bands at 4 k-points): 12 s on 4 vCPUs (AMD EPYC).", "Our DFT code, r²SCAN DFPT Γ-point phonons, permittivity and Born charges with their ground state (16 atoms, 48 k-points, further k-points of its own for the field's response): 27 s on 16 vCPUs (AMD EPYC).", "Our DFT code, r²SCAN DFPT Γ-point phonons with their ground state (16 atoms, 245 k-points): 56 s on 16 vCPUs (AMD EPYC).", "pydefect, finite-size charge corrections, 11 runs: 2 to 10 s each on 4 vCPUs, summing to 50 s.", "Its runs, timed or not, include those on the perfect crystal, and the semilocal search for the defect's structures."]}}